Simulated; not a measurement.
{"formula": "Ba2ThF8", "space_group": "I4/mmm", "property": "spin–orbit splittings at the band edges", "method": {"name": "r²SCAN with spin–orbit coupling", "program": "dft", "known_error": "In our tests on 11 semiconductors with no atom heavier than tellurium, r²SCAN's split-off energies were typically 5% under the measured ones (in Carrier and Wei, arXiv:cond-mat/0403409), while its gaps are usually too narrow, and its spin splittings have had only one test against measurement (Sakano et al., arXiv:1205.3005)."}, "notes": ["The bands, and so the gap, were made self-consistent with spin–orbit coupling, with no atom moved.", "The crystal has an inversion, which with time reversal keeps every level twofold, so no band's spins are split.", "The remaining notes are on the crystal's structure and ground state.", "The gap of a halide in r²SCAN is typically 25 to 35% too narrow, by our tests."], "values": {"r²SCAN_gap_without_the_coupling_eV": 7.54, "r²SCAN_gap_with_the_coupling_eV": 7.53, "valence_top_at": "Γ", "conduction_bottom_at": "Γ", "valence_spin_splitting_meV": 0, "valence_spin_splitting_coefficient_α_eV_Å": 0, "conduction_spin_splitting_meV": 0, "conduction_spin_splitting_coefficient_α_eV_Å": 0}, "structure": {"cell": {"a": 6.309, "c": 11.361}, "sites": [["Ba", "4d", 0, 0.5, 0.25], ["Th", "2a", 0, 0, 0], ["F", "16m", 0.2109, 0.2109, 0.1224]], "relaxed_in": "r²SCAN", "starting_structure": "a calculated one, made by putting other elements into a structure from the Materials Project or the Crystallography Open Database and relaxing it with the learned potential PET-OMat"}, "ground_state": {"method": "r²SCAN", "program": "dft", "energy_above_hull_meV_per_atom": 44, "magnetic_order": "none"}, "notes_on_the_results": {"notes": ["Without the coupling, neither edge is a threefold level that lies clear of the other bands, so no split-off energy is given."]}, "run_times": {"this_property": ["r²SCAN+SOC single point with band energies (11 atoms, 36 k-points, with a search for the band edges over many further k-points): 7 s on 16 vCPUs (AMD EPYC)."]}}